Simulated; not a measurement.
{"pair": "He–Pt", "atomic_numbers": [2, 78], "series": ["Short-range repulsion between He and another atom", "Short-range repulsion between Pt and another atom"], "about": "The energy of two neutral atoms as they're pushed together, over that of the separate atoms in the same method. It sets how an ion scatters and slows in plasma etching, sputtering and implantation. Each value is that of the lowest electronic state found with the nuclei at rest. A real collision can be too fast to stay in that state, and can eject electrons, and in a solid the neighbours change the last few eV.", "method": "All-electron calculations in PySCF, spin-unrestricted, with scalar relativity (spin-free X2C), Gaussian nuclei, density fitting and no spin–orbit coupling. The basis is Dyall's uncontracted all-electron triple-zeta one, to which we added even-tempered diffuse functions, and d and f functions in its gaps. It has no counterpoise correction. Of the functionals, r²SCAN is the main one, and only ωB97M-V has a term for dispersion.", "search": "At each distance r²SCAN searched the spins and the numbers of filled σ, π, δ and φ orbitals, in the like double-zeta basis, with real orbitals and the symmetry C2v. It moved one electron at a time, tried the neighbouring distances' configurations and orbitals, and tried opposite spins on the two atoms. The other methods ranked up to twelve of its configurations within 2 eV of its lowest, in that basis. Its own lowest few and each of theirs were then run in the triple-zeta basis, where each method gives its lowest. They all start from r²SCAN's orbitals, so they can miss a state that it puts higher or lacks, as where Hartree–Fock would part the two spins further, or slide into another of the same symmetry. No solution's stability was tested, so one may be a saddle point, and too high. For each free atom, up to eight within 2 eV were run in every method. A d-block atom was also run from every high-spin filling of its s and d orbitals, and of their hybrids. Under about 100 eV, Hartree–Fock then made a like search of its own for the pair, and gives the lower of its two results. MP2 and CCSD(T) weren't run on that search's states.", "correlated_methods": "CCSD(T) is unrestricted MP2 in the triple-zeta basis, plus the difference between CCSD(T) and MP2 in the double-zeta one, without its highest empty orbitals. For the pair it's the lowest over the configurations that are lowest in r²SCAN, ωB97M-V or MP2. A run with an amplitude over 0.6 has broken down, and isn't counted, for the pair or for an atom. CCSD(T) also needs the same Hartree–Fock determinant in both bases. So under 100 eV it isn't given where a jump in the difference between their MP2 correlation energies suggests otherwise, as at about 0.2% of points. MP2 and CCSD(T) correlate the outer 34 of the 80 electrons, and are given only at distances where a gap still lies between those and the rest. In MP2 tests of four heavy pairs that freeze shallow shells, that raised the repulsion by up to 4% at 20 to 110 eV, and by up to 16% at a few eV.", "formulas": "ZBL, Kr–C and Molière aren't calculations of this pair. They're the general screened Coulomb formulas that simulators of sputtering and implantation use, with the last two on Firsov's screening length, as in SDTrimSP's manual (Mutzke et al., report IPP 2019-02).", "numerical_checks": "A sample of 89 pairs was searched again, about twice as widely. Atoms with open d shells are the hardest to search, and there is one such atom in 39 of those pairs, and two in 14. Of the sample's 1845 distances, the second search was over 0.05 eV lower at 5 (at worst by 0.08 eV, for Mg–La at 2.2 Å, or 4% of its energy of 2.11 eV), and the first at 4 (at worst by 0.12 eV, for Br–Zr at 2 Å, or 7.1% of its energy of -1.67 eV). At 24 test geometries of 12 pairs, a much finer grid, exact integrals on the same density, and dropping fewer nearly dependent functions each moved r²SCAN's repulsion by at most 0.004 eV, and at most 0.7%.", "lab_check": "This sort of pair hasn't been checked against measurements, which we have only for pairs of noble gases. Pairs of noble gases missed our check against 26 curves of 14 pairs, which were fitted to the scattering of fast beams between 1954 and 1974, and mostly come from one review (Leonas, Sov. Phys. Usp. 15, 266 (1973)). At the middles of those curves, from 0.4 to 78 eV, r²SCAN's closest approach is off by a mean 5.4% (the mark was 5%, the signed mean is +3.7% and the worst 13%), CCSD(T)'s by 5.4% and the ZBL formula's by 9.7%. In its changes between pairs, of a mean 0.61 Å, r²SCAN is off by 21% (the mark was a third), with the right sign in 219 of the 222 over 0.1 Å.", "doubts": ["All the methods lack spin–orbit coupling, which is strong in Pt. In rough tests of six pairs with W, Pt, Pb or Bi (smeared r²SCAN without spin, in the double-zeta basis), it raised the repulsion by 8 to 48% at 2 to 5 eV, and moved it by up to 5% near 35 eV, and by at most 0.6% over 200 eV. So the last few eV are probably too low, and the free atom's spin needn't be the real one's."], "free_atoms_in_r²SCAN": {"He": {"spin": 0, "highest_filled_level_eV": -16.54}, "Pt": {"spin": 2, "highest_filled_level_eV": -5.54}}, "energies_eV": [{"distance_Å": 0.1, "r²SCAN": 9526.5, "LDA": 9524.7, "PBE0": 9525.5, "ωB97M-V": 9525.9, "Hartree–Fock": 9525.7, "MP2": 9523.7, "CCSD(T)": 9524.1, "ZBL": 10553.3, "Kr–C": 9939.4, "Molière": 9508.2}, {"distance_Å": 0.125, "r²SCAN": 6493.2, "LDA": 6491.1, "PBE0": 6492.1, "ωB97M-V": 6492.6, "Hartree–Fock": 6492.4, "MP2": 6490.4, "CCSD(T)": 6490.7, "ZBL": 7280.2, "Kr–C": 6777.6, "Molière": 6495.3}, {"distance_Å": 0.15, "r²SCAN": 4621.5, "LDA": 4619.9, "PBE0": 4620.6, "ωB97M-V": 4621.0, "Hartree–Fock": 4620.5, "MP2": 4618.5, "CCSD(T)": 4618.9, "ZBL": 5273.4, "Kr–C": 4868.3, "Molière": 4676.6}, {"distance_Å": 0.2, "r²SCAN": 2554.7, "LDA": 2554.0, "PBE0": 2554.4, "ωB97M-V": 2554.6, "Hartree–Fock": 2553.8, "MP2": 2551.5, "CCSD(T)": 2551.9, "ZBL": 3040.8, "Kr–C": 2780.6, "Molière": 2699.7}, {"distance_Å": 0.25, "r²SCAN": 1558.2, "LDA": 1557.4, "PBE0": 1558.1, "ωB97M-V": 1558.3, "Hartree–Fock": 1558.0, "MP2": 1555.3, "CCSD(T)": 1555.8, "ZBL": 1903.7, "Kr–C": 1733.3, "Molière": 1718.9}, {"distance_Å": 0.3, "r²SCAN": 1022.8, "LDA": 1021.6, "PBE0": 1022.8, "ωB97M-V": 1023.2, "Hartree–Fock": 1023.6, "MP2": 1020.3, "CCSD(T)": 1021.0, "ZBL": 1259.5, "Kr–C": 1143.3, "Molière": 1168.7}, {"distance_Å": 0.35, "r²SCAN": 701.9, "LDA": 700.4, "PBE0": 701.9, "ωB97M-V": 702.3, "Hartree–Fock": 703.4, "MP2": 699.7, "CCSD(T)": 700.5, "ZBL": 867.9, "Kr–C": 785.0, "Molière": 831.8}, {"distance_Å": 0.4, "r²SCAN": 493.8, "LDA": 492.3, "PBE0": 493.9, "ωB97M-V": 494.2, "Hartree–Fock": 495.6, "MP2": 491.8, "CCSD(T)": 492.6, "ZBL": 617.4, "Kr–C": 555.5, "Molière": 611.7}, {"distance_Å": 0.45, "r²SCAN": 353.4, "LDA": 351.9, "PBE0": 353.5, "ωB97M-V": 353.7, "Hartree–Fock": 355.2, "MP2": 351.5, "CCSD(T)": 352.3, "ZBL": 450.6, "Kr–C": 402.8, "Molière": 460.7}, {"distance_Å": 0.5, "r²SCAN": 256.6, "LDA": 255.3, "PBE0": 256.8, "ωB97M-V": 257.0, "Hartree–Fock": 258.4, "MP2": 254.9, "CCSD(T)": 255.7, "ZBL": 335.9, "Kr–C": 298.0, "Molière": 353.1}, {"distance_Å": 0.6, "r²SCAN": 140.7, "LDA": 139.4, "PBE0": 140.8, "ωB97M-V": 141.1, "Hartree–Fock": 142.5, "MP2": 139.3, "CCSD(T)": 140.0, "ZBL": 196.4, "Kr–C": 171.2, "Molière": 215.4}, {"distance_Å": 0.7, "r²SCAN": 80.24, "LDA": 78.87, "PBE0": 80.33, "ωB97M-V": 80.61, "Hartree–Fock": 82.09, "MP2": 79.1, "CCSD(T)": 79.72, "ZBL": 120.9, "Kr–C": 103.5, "Molière": 135.9}, {"distance_Å": 0.8, "r²SCAN": 46.61, "LDA": 45.25, "PBE0": 46.71, "ωB97M-V": 47.01, "Hartree–Fock": 48.57, "MP2": 45.72, "CCSD(T)": 46.3, "ZBL": 77.29, "Kr–C": 65.0, "Molière": 87.79}, {"distance_Å": 0.9, "r²SCAN": 27.11, "LDA": 25.78, "PBE0": 27.21, "ωB97M-V": 27.5, "Hartree–Fock": 29.07, "MP2": 26.39, "CCSD(T)": 26.92, "ZBL": 50.92, "Kr–C": 42.07, "Molière": 57.65}, {"distance_Å": 1.0, "r²SCAN": 15.59, "LDA": 14.32, "PBE0": 15.69, "ωB97M-V": 15.94, "Hartree–Fock": 17.47, "MP2": 14.98, "CCSD(T)": 15.46, "ZBL": 34.34, "Kr–C": 27.86, "Molière": 38.35}, {"distance_Å": 1.1, "r²SCAN": 8.813, "LDA": 7.617, "PBE0": 8.902, "ωB97M-V": 9.099, "Hartree–Fock": 10.57, "MP2": 8.266, "CCSD(T)": 8.703, "ZBL": 23.63, "Kr–C": 18.78, "Molière": 25.77}, {"distance_Å": 1.2, "r²SCAN": 4.896, "LDA": 3.772, "PBE0": 4.967, "ωB97M-V": 5.101, "Hartree–Fock": 6.527, "MP2": 4.378, "CCSD(T)": 4.783, "ZBL": 16.53, "Kr–C": 12.83, "Molière": 17.46}, {"distance_Å": 1.3, "r²SCAN": 2.702, "LDA": 1.641, "PBE0": 2.745, "ωB97M-V": 2.809, "Hartree–Fock": 4.197, "MP2": 2.189, "CCSD(T)": 2.567, "ZBL": 11.75, "Kr–C": 8.869, "Molière": 11.92}, {"distance_Å": 1.4, "r²SCAN": 1.525, "LDA": 0.525, "PBE0": 1.535, "ωB97M-V": 1.53, "Hartree–Fock": 2.866, "MP2": 1.01, "CCSD(T)": 1.356, "ZBL": 8.459, "Kr–C": 6.183, "Molière": 8.18}, {"distance_Å": 1.5, "r²SCAN": 0.936, "LDA": -0.006, "PBE0": 0.911, "ωB97M-V": 0.84, "Hartree–Fock": 2.053, "MP2": 0.42, "CCSD(T)": 0.725, "ZBL": 6.169, "Kr–C": 4.341, "Molière": 5.645}, {"distance_Å": 1.6, "r²SCAN": 0.675, "LDA": -0.21, "PBE0": 0.616, "ωB97M-V": 0.488, "Hartree–Fock": 1.54, "MP2": 0.164, "CCSD(T)": 0.422, "ZBL": 4.552, "Kr–C": 3.066, "Molière": 3.912}, {"distance_Å": 1.8, "r²SCAN": 0.535, "LDA": -0.189, "PBE0": 0.466, "ωB97M-V": 0.253, "Hartree–Fock": 0.838, "MP2": 0.095, "CCSD(T)": 0.265, "ZBL": 2.558, "Kr–C": 1.551, "Molière": 1.901}, {"distance_Å": 2.0, "r²SCAN": 0.284, "LDA": 0.021, "PBE0": 0.306, "ωB97M-V": 0.303, "Hartree–Fock": 0.51, "MP2": 0.337, "CCSD(T)": 0.327, "ZBL": 1.492, "Kr–C": 0.796, "Molière": 0.935}, {"distance_Å": 2.2, "r²SCAN": 0.165, "LDA": -0.021, "PBE0": 0.175, "ωB97M-V": 0.172, "Hartree–Fock": 0.328, "MP2": 0.195, "CCSD(T)": 0.19, "ZBL": 0.899, "Kr–C": 0.413, "Molière": 0.464}, {"distance_Å": 2.4, "r²SCAN": 0.101, "LDA": -0.031, "PBE0": 0.101, "ωB97M-V": 0.105, "Hartree–Fock": 0.214, "MP2": 0.109, "CCSD(T)": 0.108, "ZBL": 0.555, "Kr–C": 0.216, "Molière": 0.233}, {"distance_Å": 2.6, "r²SCAN": 0.064, "LDA": -0.029, "PBE0": 0.056, "ωB97M-V": 0.069, "Hartree–Fock": 0.139, "MP2": 0.057, "CCSD(T)": 0.059, "ZBL": 0.351, "Kr–C": 0.114, "Molière": 0.117}], "closest_approach": {"about": "The turning point of a head-on collision with that energy in the centre-of-mass frame, by interpolating each method's energies.", "values": [{"energy_eV": 1, "distance_Å": {"r²SCAN": 1.484, "LDA": 1.349, "PBE0": 1.48, "ωB97M-V": 1.47, "Hartree–Fock": 1.739, "MP2": 1.401, "CCSD(T)": 1.448, "ZBL": 2.157, "Kr–C": 1.931, "Molière": 1.981}, "formulas'_errors_in_%_of_r²SCAN's_distance": {"ZBL": 45.3, "Kr–C": 30.1, "Molière": 33.5}, "of_the_methods_but_Hartree–Fock": {"spread_in_%_of_r²SCAN's_distance": 9.1, "against_ZBL": "all stop the atoms closer together"}}, {"energy_eV": 3, "distance_Å": {"r²SCAN": 1.282, "LDA": 1.23, "PBE0": 1.285, "ωB97M-V": 1.289, "Hartree–Fock": 1.387, "MP2": 1.256, "CCSD(T)": 1.275, "ZBL": 1.743, "Kr–C": 1.606, "Molière": 1.673}, "formulas'_errors_in_%_of_r²SCAN's_distance": {"ZBL": 36.0, "Kr–C": 25.3, "Molière": 30.5}, "of_the_methods_but_Hartree–Fock": {"spread_in_%_of_r²SCAN's_distance": 4.6, "against_ZBL": "all stop the atoms closer together"}}, {"energy_eV": 10, "distance_Å": {"r²SCAN": 1.078, "LDA": 1.058, "PBE0": 1.08, "ωB97M-V": 1.083, "Hartree–Fock": 1.111, "MP2": 1.069, "CCSD(T)": 1.076, "ZBL": 1.349, "Kr–C": 1.267, "Molière": 1.346}, "formulas'_errors_in_%_of_r²SCAN's_distance": {"ZBL": 25.1, "Kr–C": 17.5, "Molière": 24.9}, "of_the_methods_but_Hartree–Fock": {"spread_in_%_of_r²SCAN's_distance": 2.4, "against_ZBL": "all stop the atoms closer together"}}, {"energy_eV": 30, "distance_Å": {"r²SCAN": 0.881, "LDA": 0.873, "PBE0": 0.882, "ωB97M-V": 0.884, "Hartree–Fock": 0.894, "MP2": 0.877, "CCSD(T)": 0.88, "ZBL": 1.036, "Kr–C": 0.982, "Molière": 1.061}, "formulas'_errors_in_%_of_r²SCAN's_distance": {"ZBL": 17.5, "Kr–C": 11.4, "Molière": 20.4}, "of_the_methods_but_Hartree–Fock": {"spread_in_%_of_r²SCAN's_distance": 1.2, "against_ZBL": "all stop the atoms closer together"}}, {"energy_eV": 100, "distance_Å": {"r²SCAN": 0.66, "LDA": 0.658, "PBE0": 0.66, "ωB97M-V": 0.661, "Hartree–Fock": 0.664, "MP2": 0.658, "CCSD(T)": 0.659, "ZBL": 0.741, "Kr–C": 0.707, "Molière": 0.77}, "formulas'_errors_in_%_of_r²SCAN's_distance": {"ZBL": 12.3, "Kr–C": 7.1, "Molière": 16.6}, "of_the_methods_but_Hartree–Fock": {"spread_in_%_of_r²SCAN's_distance": 0.5, "against_ZBL": "all stop the atoms closer together"}}, {"energy_eV": 300, "distance_Å": {"r²SCAN": 0.4754, "LDA": 0.4746, "PBE0": 0.4754, "ωB97M-V": 0.4756, "Hartree–Fock": 0.4763, "MP2": 0.4744, "CCSD(T)": 0.4748, "ZBL": 0.52, "Kr–C": 0.4988, "Molière": 0.532}, "formulas'_errors_in_%_of_r²SCAN's_distance": {"ZBL": 9.4, "Kr–C": 4.9, "Molière": 11.9}, "of_the_methods_but_Hartree–Fock": {"spread_in_%_of_r²SCAN's_distance": 0.2, "against_ZBL": "all stop the atoms closer together"}}, {"energy_eV": 1000, "distance_Å": {"r²SCAN": 0.3029, "LDA": 0.3027, "PBE0": 0.3029, "ωB97M-V": 0.3029, "Hartree–Fock": 0.303, "MP2": 0.3025, "CCSD(T)": 0.3026, "ZBL": 0.3304, "Kr–C": 0.3173, "Molière": 0.3222}, "formulas'_errors_in_%_of_r²SCAN's_distance": {"ZBL": 9.1, "Kr–C": 4.8, "Molière": 6.4}, "of_the_methods_but_Hartree–Fock": {"spread_in_%_of_r²SCAN's_distance": 0.1, "against_ZBL": "all stop the atoms closer together"}}, {"energy_eV": 3000, "distance_Å": {"r²SCAN": 0.1854, "LDA": 0.1854, "PBE0": 0.1854, "ωB97M-V": 0.1854, "Hartree–Fock": 0.1854, "MP2": 0.1853, "CCSD(T)": 0.1853, "ZBL": 0.2013, "Kr–C": 0.1926, "Molière": 0.1895}, "formulas'_errors_in_%_of_r²SCAN's_distance": {"ZBL": 8.6, "Kr–C": 3.9, "Molière": 2.2}, "of_the_methods_but_Hartree–Fock": {"spread_in_%_of_r²SCAN's_distance": 0.1, "against_ZBL": "all stop the atoms closer together"}}]}, "momentum_transfer_cross_section": {"about": "The classical scattering integral of 1 − cos θ over the impact area, at that energy in the centre-of-mass frame, by our own quadrature. A calculated curve counts only where it's positive, so the pair's attraction is left out. The nuclear stopping is the energy that the moving atom loses to one at rest, integrated over the impact area, and so is that area times half its loss in a head-on collision. It's for the elements' mean masses, and leaves out electronic stopping.", "values": [{"energy_eV": 100, "area_Å²": {"r²SCAN": 1.66, "LDA": 1.65, "PBE0": 1.66, "ωB97M-V": 1.67, "Hartree–Fock": 1.68, "MP2": 1.65, "CCSD(T)": 1.66, "ZBL": 2.15, "Kr–C": 1.95, "Molière": 2.31}, "formulas'_errors_in_%_of_r²SCAN's_area": {"ZBL": 29.3, "Kr–C": 17.2, "Molière": 39.0}, "nuclear_stopping": {"He on Pt": {"energy_in_the_laboratory_eV": 102, "eV_Å²": {"r²SCAN": 6.68, "ZBL": 8.64}}, "Pt on He": {"energy_in_the_laboratory_eV": 4974, "eV_Å²": {"r²SCAN": 326.0, "ZBL": 421.0}}}}, {"energy_eV": 300, "area_Å²": {"r²SCAN": 0.908, "LDA": 0.906, "PBE0": 0.908, "ωB97M-V": 0.909, "Hartree–Fock": 0.911, "MP2": 0.904, "CCSD(T)": 0.905, "ZBL": 1.1, "Kr–C": 1.01, "Molière": 1.18}, "formulas'_errors_in_%_of_r²SCAN's_area": {"ZBL": 21.7, "Kr–C": 11.5, "Molière": 30.2}, "nuclear_stopping": {"He on Pt": {"energy_in_the_laboratory_eV": 306, "eV_Å²": {"r²SCAN": 10.9, "ZBL": 13.3}}, "Pt on He": {"energy_in_the_laboratory_eV": 14922, "eV_Å²": {"r²SCAN": 534.0, "ZBL": 649.0}}}}, {"energy_eV": 1000, "area_Å²": {"r²SCAN": 0.401, "LDA": 0.401, "PBE0": 0.401, "ωB97M-V": 0.401, "Hartree–Fock": 0.401, "MP2": 0.4, "CCSD(T)": 0.4, "ZBL": 0.474, "Kr–C": 0.437, "Molière": 0.474}, "formulas'_errors_in_%_of_r²SCAN's_area": {"ZBL": 18.2, "Kr–C": 9.1, "Molière": 18.1}, "nuclear_stopping": {"He on Pt": {"energy_in_the_laboratory_eV": 1021, "eV_Å²": {"r²SCAN": 16.1, "ZBL": 19.1}}, "Pt on He": {"energy_in_the_laboratory_eV": 49739, "eV_Å²": {"r²SCAN": 786.0, "ZBL": 929.0}}}}, {"energy_eV": 3000, "area_Å²": {"r²SCAN": 0.161, "LDA": 0.161, "PBE0": 0.161, "ωB97M-V": 0.161, "Hartree–Fock": 0.161, "MP2": 0.161, "CCSD(T)": 0.161, "ZBL": 0.191, "Kr–C": 0.176, "Molière": 0.176}, "formulas'_errors_in_%_of_r²SCAN's_area": {"ZBL": 18.7, "Kr–C": 9.1, "Molière": 9.3}, "nuclear_stopping": {"He on Pt": {"energy_in_the_laboratory_eV": 3062, "eV_Å²": {"r²SCAN": 19.5, "ZBL": 23.1}}, "Pt on He": {"energy_in_the_laboratory_eV": 149218, "eV_Å²": {"r²SCAN": 948.0, "ZBL": 1130.0}}}}]}, "electronic_states": {"about": "In r²SCAN. The screening is the energy as a share of the bare nuclei's repulsion. The spin is the excess of electrons with one spin over those with the other, or 2S. Where S² is well over S(S + 1), the determinant mixes several spin states, and its spin needn't be the true ground state's. Other methods' spins are given where their lowest configuration's differs. A dipole is positive if the second atom's end is. The next configuration's energy is over the lowest's, and is given only where one that was run lies within 1 eV. It has to differ in its numbers of σ, π, δ or φ electrons, or of doubly filled orbitals.", "values": [{"distance_Å": 0.1, "screening": 0.424, "electrons": "28 σ, 32 π, 16 δ, 4 φ", "spin": 0, "S²": 0.0, "highest_filled_level_eV": -6.73, "dipole_D": 0.31, "starts_tried": 4}, {"distance_Å": 0.125, "screening": 0.361, "electrons": "28 σ, 32 π, 16 δ, 4 φ", "spin": 0, "S²": 0.0, "highest_filled_level_eV": -6.73, "dipole_D": 0.32, "starts_tried": 5}, {"distance_Å": 0.15, "screening": 0.309, "electrons": "28 σ, 32 π, 16 δ, 4 φ", "spin": 0, "S²": 0.0, "highest_filled_level_eV": -6.73, "dipole_D": 0.36, "starts_tried": 5}, {"distance_Å": 0.2, "screening": 0.227, "electrons": "28 σ, 32 π, 16 δ, 4 φ", "spin": 0, "S²": 0.0, "highest_filled_level_eV": -6.76, "dipole_D": 0.45, "starts_tried": 5}, {"distance_Å": 0.25, "screening": 0.173, "electrons": "28 σ, 32 π, 16 δ, 4 φ", "spin": 0, "S²": 0.0, "highest_filled_level_eV": -6.82, "dipole_D": 0.56, "starts_tried": 5}, {"distance_Å": 0.3, "screening": 0.137, "electrons": "28 σ, 32 π, 16 δ, 4 φ", "spin": 0, "S²": 0.0, "highest_filled_level_eV": -6.9, "dipole_D": 0.71, "starts_tried": 5}, {"distance_Å": 0.35, "screening": 0.109, "electrons": "28 σ, 32 π, 16 δ, 4 φ", "spin": 0, "S²": 0.0, "highest_filled_level_eV": -6.97, "dipole_D": 0.87, "starts_tried": 5}, {"distance_Å": 0.4, "screening": 0.0879, "electrons": "28 σ, 32 π, 16 δ, 4 φ", "spin": 0, "S²": 0.0, "highest_filled_level_eV": -7.01, "dipole_D": 1.0, "starts_tried": 5}, {"distance_Å": 0.45, "screening": 0.0708, "electrons": "28 σ, 32 π, 16 δ, 4 φ", "spin": 0, "S²": 0.0, "highest_filled_level_eV": -7.03, "dipole_D": 1.1, "starts_tried": 5}, {"distance_Å": 0.5, "screening": 0.0571, "electrons": "28 σ, 32 π, 16 δ, 4 φ", "spin": 0, "S²": 0.0, "highest_filled_level_eV": -7.05, "dipole_D": 1.18, "starts_tried": 5}, {"distance_Å": 0.6, "screening": 0.0376, "electrons": "28 σ, 32 π, 16 δ, 4 φ", "spin": 0, "S²": 0.0, "highest_filled_level_eV": -6.94, "dipole_D": 1.27, "starts_tried": 5}, {"distance_Å": 0.7, "screening": 0.025, "electrons": "28 σ, 32 π, 16 δ, 4 φ", "spin": 0, "S²": 0.0, "highest_filled_level_eV": -6.7, "dipole_D": 1.26, "starts_tried": 5}, {"distance_Å": 0.8, "screening": 0.0166, "electrons": "28 σ, 32 π, 16 δ, 4 φ", "spin": 0, "S²": 0.0, "highest_filled_level_eV": -6.52, "dipole_D": 1.17, "starts_tried": 5}, {"distance_Å": 0.9, "screening": 0.0109, "electrons": "28 σ, 32 π, 16 δ, 4 φ", "spin": 0, "S²": 0.0, "highest_filled_level_eV": -6.35, "dipole_D": 1.04, "starts_tried": 5}, {"distance_Å": 1.0, "screening": 0.00694, "electrons": "28 σ, 32 π, 16 δ, 4 φ", "spin": 0, "S²": 0.0, "highest_filled_level_eV": -6.17, "dipole_D": 0.92, "starts_tried": 8}, {"distance_Å": 1.1, "screening": 0.00432, "electrons": "28 σ, 32 π, 16 δ, 4 φ", "spin": 0, "S²": 0.0, "highest_filled_level_eV": -5.97, "dipole_D": 0.8, "starts_tried": 10}, {"distance_Å": 1.2, "screening": 0.00262, "electrons": "28 σ, 32 π, 16 δ, 4 φ", "spin": 0, "S²": 0.0, "highest_filled_level_eV": -5.76, "dipole_D": 0.69, "starts_tried": 10}, {"distance_Å": 1.3, "screening": 0.00156, "electrons": "28 σ, 32 π, 16 δ, 4 φ", "spin": 0, "S²": 0.0, "highest_filled_level_eV": -5.56, "dipole_D": 0.58, "starts_tried": 12}, {"distance_Å": 1.4, "screening": 0.000951, "electrons": "28 σ, 32 π, 16 δ, 4 φ", "spin": 0, "S²": 0.0, "highest_filled_level_eV": -5.36, "dipole_D": 0.47, "starts_tried": 12}, {"distance_Å": 1.5, "screening": 0.000625, "electrons": "28 σ, 32 π, 16 δ, 4 φ", "spin": 0, "S²": 0.0, "highest_filled_level_eV": -5.18, "dipole_D": 0.37, "next_configuration_eV": 0.82, "starts_tried": 12}, {"distance_Å": 1.6, "screening": 0.000481, "electrons": "28 σ, 32 π, 16 δ, 4 φ", "spin": 0, "S²": 0.0, "highest_filled_level_eV": -5.02, "dipole_D": 0.28, "spin_in_other_methods": {"Hartree–Fock": 2}, "next_configuration_eV": 0.47, "starts_tried": 12}, {"distance_Å": 1.8, "screening": 0.000429, "electrons": "28 σ, 32 π, 16 δ, 4 φ", "spin": 2, "S²": 2.0, "highest_filled_level_eV": -5.36, "dipole_D": -1.5, "spin_in_other_methods": {"LDA": 0, "PBE0": 0, "ωB97M-V": 0, "MP2": 0, "CCSD(T)": 0}, "next_configuration_eV": 0.06, "starts_tried": 15}, {"distance_Å": 2.0, "screening": 0.000252, "electrons": "28 σ, 32 π, 16 δ, 4 φ", "spin": 2, "S²": 2.0, "highest_filled_level_eV": -5.29, "dipole_D": -1.13, "next_configuration_eV": 0.06, "starts_tried": 15}, {"distance_Å": 2.2, "screening": 0.000161, "electrons": "28 σ, 32 π, 16 δ, 4 φ", "spin": 2, "S²": 2.0, "highest_filled_level_eV": -5.27, "dipole_D": -0.81, "next_configuration_eV": 0.06, "starts_tried": 15}, {"distance_Å": 2.4, "screening": 0.000107, "electrons": "28 σ, 32 π, 16 δ, 4 φ", "spin": 2, "S²": 2.0, "highest_filled_level_eV": -5.27, "dipole_D": -0.56, "next_configuration_eV": 0.05, "starts_tried": 15}, {"distance_Å": 2.6, "screening": 7.38e-05, "electrons": "28 σ, 32 π, 16 δ, 4 φ", "spin": 2, "S²": 2.0, "highest_filled_level_eV": -5.28, "dipole_D": -0.37, "next_configuration_eV": 0.02, "starts_tried": 15}]}, "convergence_with_the_basis": [{"distance_Å": 0.2, "r²SCAN_eV": {"double_zeta": 2559.7, "triple_zeta": 2554.7, "quadruple_zeta": 2554.0}, "triple_over_quadruple_in_%": 0.0}, {"distance_Å": 0.5, "r²SCAN_eV": {"double_zeta": 259.1, "triple_zeta": 256.6, "quadruple_zeta": 255.9}, "triple_over_quadruple_in_%": 0.3}, {"distance_Å": 0.9, "r²SCAN_eV": {"double_zeta": 27.68, "triple_zeta": 27.11, "quadruple_zeta": 27.02}, "triple_over_quadruple_in_%": 0.3}, {"distance_Å": 1.3, "r²SCAN_eV": {"double_zeta": 2.785, "triple_zeta": 2.702, "quadruple_zeta": 2.699}, "triple_over_quadruple_in_%": 0.1}], "against_VASP": {"about": "How close VASP's PAW files can come. These are other runs than those above: r²SCAN without spin and with Fermi smearing of 0.3 eV, for the pair and its atoms, so that both codes treat spin and occupations alike. The values are free energies. VASP had its PBE-made files, a cubic box of 11 Å and the stated cutoff. Its error is against PySCF with all electrons, and includes those of its frozen cores, its overlapping spheres, its cutoff and its box, and that of PySCF's basis. The box's reached 3.5% in tests with Cs, at 3 eV. VASP's error is given as a percentage only where the all-electron repulsion is over 3 eV. A null is a run that didn't converge or finish, as VASP's may not where its spheres overlap far.", "values": [{"distance_Å": 0.6, "all_electrons_eV": 141.0, "VASP_eV": {"He and Pt at 400 eV": 111.0, "He and Pt_pv at 400 eV": 156.8, "He_GW and Pt_sv_GW at 900 eV": 159.3}, "error_in_%": {"He and Pt at 400 eV": -21.3, "He and Pt_pv at 400 eV": 11.2, "He_GW and Pt_sv_GW at 900 eV": 13.0}}, {"distance_Å": 0.7, "all_electrons_eV": 80.47, "VASP_eV": {"He and Pt at 400 eV": 67.66, "He and Pt_pv at 400 eV": 88.99, "He_GW and Pt_sv_GW at 900 eV": 93.24}, "error_in_%": {"He and Pt at 400 eV": -15.9, "He and Pt_pv at 400 eV": 10.6, "He_GW and Pt_sv_GW at 900 eV": 15.9}}, {"distance_Å": 0.8, "all_electrons_eV": 46.84, "VASP_eV": {"He and Pt at 400 eV": 40.53, "He and Pt_pv at 400 eV": 49.72, "He_GW and Pt_sv_GW at 900 eV": 54.09}, "error_in_%": {"He and Pt at 400 eV": -13.5, "He and Pt_pv at 400 eV": 6.1, "He_GW and Pt_sv_GW at 900 eV": 15.5}}, {"distance_Å": 0.9, "all_electrons_eV": 27.34, "VASP_eV": {"He and Pt at 400 eV": 23.76, "He and Pt_pv at 400 eV": 27.77, "He_GW and Pt_sv_GW at 900 eV": 30.77}, "error_in_%": {"He and Pt at 400 eV": -13.1, "He and Pt_pv at 400 eV": 1.6, "He_GW and Pt_sv_GW at 900 eV": 12.6}}, {"distance_Å": 1.0, "all_electrons_eV": 15.82, "VASP_eV": {"He and Pt at 400 eV": 13.77, "He and Pt_pv at 400 eV": 15.74, "He_GW and Pt_sv_GW at 900 eV": 17.2}, "error_in_%": {"He and Pt at 400 eV": -13.0, "He and Pt_pv at 400 eV": -0.5, "He_GW and Pt_sv_GW at 900 eV": 8.7}}, {"distance_Å": 1.1, "all_electrons_eV": 9.037, "VASP_eV": {"He and Pt at 400 eV": 8.035, "He and Pt_pv at 400 eV": 9.062, "He_GW and Pt_sv_GW at 900 eV": 9.528}, "error_in_%": {"He and Pt at 400 eV": -11.1, "He and Pt_pv at 400 eV": 0.3, "He_GW and Pt_sv_GW at 900 eV": 5.4}}, {"distance_Å": 1.2, "all_electrons_eV": 5.112, "VASP_eV": {"He and Pt at 400 eV": 4.79, "He and Pt_pv at 400 eV": 5.233, "He_GW and Pt_sv_GW at 900 eV": 5.285}, "error_in_%": {"He and Pt at 400 eV": -6.3, "He and Pt_pv at 400 eV": 2.4, "He_GW and Pt_sv_GW at 900 eV": 3.4}}, {"distance_Å": 1.3, "all_electrons_eV": 2.897, "VASP_eV": {"He and Pt at 400 eV": 2.916, "He and Pt_pv at 400 eV": 3.009, "He_GW and Pt_sv_GW at 900 eV": 2.978}}, {"distance_Å": 1.4, "all_electrons_eV": 1.684, "VASP_eV": {"He and Pt at 400 eV": 1.799, "He and Pt_pv at 400 eV": 1.754, "He_GW and Pt_sv_GW at 900 eV": 1.735}}, {"distance_Å": 1.5, "all_electrons_eV": 1.039, "VASP_eV": {"He and Pt at 400 eV": 1.137, "He and Pt_pv at 400 eV": 1.08, "He_GW and Pt_sv_GW at 900 eV": 1.074}}, {"distance_Å": 1.6, "all_electrons_eV": 0.703, "VASP_eV": {"He and Pt at 400 eV": 0.764, "He and Pt_pv at 400 eV": 0.73, "He_GW and Pt_sv_GW at 900 eV": 0.728}}, {"distance_Å": 1.8, "all_electrons_eV": 0.428, "VASP_eV": {"He and Pt at 400 eV": 0.455, "He and Pt_pv at 400 eV": 0.444, "He_GW and Pt_sv_GW at 900 eV": 0.439}}]}, "run_times": ["a free atom's levels in PySCF, in r²SCAN and then Hartree–Fock, to choose its frozen core, 2 runs (1 atoms): 2 to 10 s each on 16 vCPUs (AMD EPYC).", "all-electron runs of a free atom in PySCF: a search of its configurations in r²SCAN, and then LDA, PBE0, ωB97M-V, Hartree–Fock, MP2 and CCSD(T), 2 runs (1 atoms): 6 to 346 s each on 16 vCPUs (AMD EPYC).", "all-electron runs of the pair at each distance in PySCF: a search of its configurations in r²SCAN, and then LDA, PBE0, ωB97M-V, Hartree–Fock, MP2 and CCSD(T) (2 atoms): 2,000 s on 32 vCPUs (AMD EPYC).", "a search of the pair's configurations, in all-electron Hartree–Fock in PySCF (2 atoms): 1,956 s on 16 vCPUs (Intel Xeon).", "all-electron runs of a free atom in PySCF, from each high-spin filling of its s and d orbitals: r²SCAN, LDA, PBE0, ωB97M-V, Hartree–Fock, MP2 and CCSD(T) (1 atoms): 615 s on 16 vCPUs (AMD EPYC).", "all-electron r²SCAN single points without spin in PySCF, of the pair and its atoms (2 atoms): 58 s on 16 vCPUs (AMD EPYC)."]}